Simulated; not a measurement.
{"formula": "KCuAm2Se4", "space_group": "Cmcm", "property": "magnetic ground state among collinear orders", "method": {"name": "r²SCAN+rVV10", "program": "dft", "known_error": "On compounds of Ce, Yb and the actinides in our tests, it told rightly whether a magnet has a net moment or is an antiferromagnet in 29 of 41, and gave moments to 30 of 43 that have no magnetic order."}, "notes": ["The moments are spins alone, and a site's is that within a sphere whose radius is about 0.4 of its atom's shortest bond.", "A label such as Se1 counts that element's sites, in the structure's order.", "The values with spin–orbit coupling rest on a further run, with no atom moved and the spins started along c. All the others leave it out.", "The polarisation is averaged over about 0.1 eV.", "Nearly all the compounds of Am from which the hull is built are copies of like elements' compounds, so a missing competing phase is likelier than usual.", "A partly filled 5f shell has several states in r²SCAN, and a calculation can end in one that is up to 0.1 eV per atom above the lowest, with another gap and another ranking of the magnetic orders. In our tests against measurement, r²SCAN bound trivalent americium too weakly, by about 0.8 eV for each Am atom, and tetravalent by 0.4. So it can make americium divalent where it really isn't.", "The moments on americium are the spins alone, without the orbital moment. In trivalent americium, the usual kind, the orbital moment cancels the spin, so americium may really have no moment.", "The fillings of the 5f orbitals in these states weren't compared, so some of the difference between them may not be a coupling of the spins.", "r²SCAN+rVV10 can give a metal moments that are too large, or that the real one lacks, and can choose the wrong order."], "caution": "Some of these results are doubtful; see the notes after them.", "values": {"magnetic_order": "ferromagnetic", "kind_of_order_is_decided_in_this_method": true, "net_moment_μB_per_formula_unit": 12.0, "magnetisation_T": 0.66, "site_moments_μB": {"Cu": -0.15, "Am": 6.04, "Se1": -0.15, "Se2": -0.12, "Se3": -0.13}, "spin_polarisation_at_fermi_level_percent": 100, "whole_band_gap_of_the_insulating_spin_eV": 2.24, "with_spin_orbit": {"sizes_of_spin_moments_μB": {"Cu": 0.13, "Am": 5.82}, "net_spin_moment_μB_per_formula_unit": 11.72}, "without_it_on_the_same_k_points": {"sizes_of_spin_moments_μB": {"Cu": 0.15, "Am": 6.04}, "net_spin_moment_μB_per_formula_unit": 12.0}, "list_of_orders": [{"order": "parallel spins", "energy_meV_per_magnetic_atom": 0}, {"order": "spins opposed in none of the Am–Am pairs at 4.16 Å, none at 4.18 Å, none at 4.25 Å, all at 5.43 Å and none at 5.90 Å", "energy_meV_per_magnetic_atom": 27}, {"order": "spins opposed in none of the Am–Am pairs at 4.16 Å, all at 4.18 Å, none at 4.25 Å, none at 5.43 Å and all at 5.90 Å", "energy_meV_per_magnetic_atom": 38}, {"order": "spins opposed in none of the Am–Am pairs at 4.16 Å, none at 4.18 Å, all at 4.25 Å, none at 5.43 Å and none at 5.90 Å", "energy_meV_per_magnetic_atom": 59}, {"order": "spins opposed in none of the Am–Am pairs at 4.16 Å, all at 4.18 Å, none at 4.25 Å, all at 5.43 Å and all at 5.90 Å", "energy_meV_per_magnetic_atom": 70}]}, "structure": {"cell": {"a": 4.162, "b": 14.169, "c": 14.31}, "sites": [["K", "4c", 0, 0.1087, 0.25], ["Cu", "4c", 0, 0.8404, 0.25], ["Am", "8f", 0, 0.3657, 0.0604], ["Se", "4a", 0, 0, 0], ["Se", "4c", 0, 0.4322, 0.25], ["Se", "8f", 0, 0.2646, 0.6157]], "relaxed_in": "r²SCAN+rVV10", "starting_structure": "a guess, made by putting other elements into another crystal's structure, with its cell estimated from like compounds, by learned potentials and a fit to DFT's volumes"}, "ground_state": {"method": "r²SCAN+rVV10", "program": "dft", "energy_above_hull_meV_per_atom": 0}, "notes_on_the_results": {"notes": ["By their coarse meshes of k-points, the list's energies can be several meV off.", "The pairs that Se bridges at over 140° are Am–Se–Cu at 5.32 Å (172°), all opposed; and Am–Se–Am at 5.43 Å (142°) and 5.90 Å (180°), all parallel.", "This is the lowest state found from 13 collinear starts. The list's distances and energies, per Am, are from rougher runs with fewer k-points, on the structure relaxed from parallel spins. With the two compared states relaxed and with the full k-points, the best other state lies 24 meV per Am higher. The list leaves out further states, from +83 up.", "It is a half-metal, with its gap in the minority spin. r²SCAN puts the filled 5f levels of americium too high and the empty ones too low, which can close a gap, and then makes its magnetic order and spin polarisation unreliable.", "Spin–orbit coupling takes the ground state's density of states at the Fermi level from 0.64 to 0.89 per eV per atom. So large a change may come from a sharp peak, and is then unreliable."]}}